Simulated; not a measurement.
{"formula": "Nb4GeC3", "space_group": "P6_3/mmc", "property": "plasma frequency and Fermi velocity", "method": {"name": "r²SCAN", "program": "The DFT code and BoltzTraP2 26.3.1", "known_error": "In our tests on 28 metals, its plasma frequencies missed the measured ones by 13% in the median and were mostly too high, most of all in the magnets Fe and FeSn, at 1.7 and 2.6 times the measured."}, "notes": ["BoltzTraP2 interpolated the bands from 644 irreducible k-points. The sums over the Fermi surface are at 300 K, without spin–orbit coupling. The plasma frequency is Drude's, unscreened. All electrons are taken to have one mean free path λ, which isn't calculated. Correlations that make electrons heavier are left out."], "structure": {"cell": {"a": 3.183, "c": 23.368}, "sites": [["Nb", "4e", 0, 0, 0.1609], ["Nb", "4f", "1/3", "2/3", 0.0569], ["Ge", "2c", "1/3", "2/3", 0.25], ["C", "2a", 0, 0, 0], ["C", "4f", "1/3", "2/3", 0.6114]], "relaxed_in": "r²SCAN", "starting_structure": "a calculated one from the Open Quantum Materials Database"}, "values": {"plasma_frequency_eV": 4.21, "rms_fermi_velocity_1e5_m_per_s": 4.56, "resistivity_times_mean_free_path_1e-16_ohm_m2": 13.6, "lowest_plasma_frequency_eV": 3.9, "highest_plasma_frequency_eV": 4.36, "resistivity_times_mean_free_path_along_best_axis_1e-16_ohm_m2": 12.3, "resistivity_times_mean_free_path_along_worst_axis_1e-16_ohm_m2": 17.0}, "ground_state": {"method": "r²SCAN", "program": "dft", "energy_above_hull_meV_per_atom": 17, "magnetic_order": "none"}, "notes_on_the_results": {"notes": ["The plasma frequency is 4.36 eV in the ab plane and 3.90 along c, with a root mean square of 4.21. On their own k-mesh, these sums have 0.42 states per eV and atom at the Fermi level.", "The resistivity times λ is 12.3 × 10⁻¹⁶ Ω m² in the ab plane and 17.0 along c, with a harmonic mean of 13.6."]}, "run_times": {"this_property": ["r²SCAN single point with band energies, 7 runs (16 atoms, 288 k-points): from 8 s (bands at 54 k-points) to 25 s (bands at 320 k-points) on 16 vCPUs, summing to 2.3 min.", "BoltzTraP2, band interpolation and Boltzmann transport, 4 runs (16 atoms, 8 bands): from 4 s (54 irreducible k-points) to 8 s (644 irreducible k-points) on 4 vCPUs (AMD EPYC), summing to 23 s.", "Together these used 39 vCPU-minutes."]}}